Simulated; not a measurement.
{"series": "The residual resistivity of NiSi2 (fluorite) with Ni on sites of Si", "what_changes": "their number", "about": "These values are gathered from the members' own records, and the series may have further members that aren't given here. A pair of members is compared in the methods that have both. The methods disagree on it if two put it in opposite orders, each by more than any stated margin, and it's otherwise too close to tell if one is within that margin. Signs are counted likewise. A percentage is null where the mean size is within the margin. Agreement between methods doesn't show that they're right.", "quantities": [{"quantity": "the residual resistivity, in µΩ·cm", "methods_and_checks": ["The Kubo–Greenwood formula on plane-wave DFT in VASP, with our own extrapolation from an added scattering rate η to none, in three random supercells of about 200 sites, with their atoms at rest after relaxations by a learned potential and then PBEsol. The cells' scatter leaves a value unsure by several per cent or more, in all the methods alike, so close members' order is unsure. We didn't calculate whether a crystal would hold so much disorder. We compared about 680 of our results with about 3 defects for each 100 sites, in PBEsol, with the dilute limit by another method and program, which they needn't match exactly. In hosts with ample carriers, about 530 defects with no spin gave a median of 0.99 times that limit, with four fifths between 0.78 and 1.22 times, and all between 0.3 and 2.5. Another 70 weak scatterers, whose limit is under 5 µΩ·cm, gave 0.8 to 2.3 times, and 34 that were run with spin 0.2 to 1.9. In semimetals and other hosts with few carriers, 46 gave 0.1 to 3.3 times. That leaves out the cases that we call unresolved and ten whose guests lay in another place, and no larger amount was compared. The functionals share these errors, so their spread is no bound on them. This method narrowly passed its lab check on crystals. r²SCAN (or PBEsol, for three with moments) was off by a factor of 1.32 on average, where our limit for passing is 1.35, against the measured residual resistivities of 21 crystals with 2 to 26% of vacancies or solutes. It gave 0.6 to 1.3 times the measured value, but 3.5 times for one nitride whose perfect crystal is unstable. It put in the right order all ten pairs that differ only in amount, and whose measured values differ by over 20%. None had interstitials or exchanged atoms, and none was of NiAl, TiN, Ru, Mo, Rh or Ir."], "members": [{"member": "2.9 for each 100 of all its sites, which is 4% of its Si sites", "r²SCAN": 31.8, "PBEsol": 33.1, "LDA": 34.1}, {"member": "5.8 for each 100 of all its sites, which is 9% of its Si sites", "note": "In r²SCAN, PBEsol and LDA the cells differ so much that the value is over 15% unsure.", "r²SCAN": 55.3, "PBEsol": 53.1, "LDA": 52.9}, {"member": "12.1 for each 100 of all its sites, which is 18% of its Si sites", "r²SCAN": 68.8, "PBEsol": 65.4, "LDA": 64.6}], "agreement": {"margin": 2.0, "all methods": {"on_each_member's_sign": {"agree": 3, "disagree": 0}, "on_each_pair's_order": {"agree": 3, "disagree": 0}}, "PBEsol against r²SCAN": {"on_each_member's_sign": {"agree": 3, "disagree": 0}, "on_each_pair's_order": {"agree": 3, "disagree": 0}, "mean_difference": -1.43, "mean_absolute_difference_as_percent_of_the_mean_size": 4.4, "mean_absolute_difference_in_changes_between_members_as_percent_of_their_mean_size": 12.7}, "LDA against r²SCAN": {"on_each_member's_sign": {"agree": 3, "disagree": 0}, "on_each_pair's_order": {"agree": 3, "disagree": 0}, "mean_difference": -1.43, "mean_absolute_difference_as_percent_of_the_mean_size": 5.7, "mean_absolute_difference_in_changes_between_members_as_percent_of_their_mean_size": 17.6}}}]}